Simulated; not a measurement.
{"formula": "Bi2O3", "space_group": "P31c", "property": "lattice thermal conductivity", "of": {"temperature_K": 300}, "method": {"name": "the phonons' Boltzmann equation with three-phonon, four-phonon and isotope scattering, and wave-like tunnelling between branches, on forces from r²SCAN", "program": "The DFT code, phono3py 4.13 and FourPhonon 1.3, with our own scripts for the force constants", "known_error": "In our tests near 300 K, some in PBEsol, crystals that were too anharmonic for this method or had imaginary modes came out at 0.3 to 4 times the measured value."}, "notes": ["An element's sites are numbered in the order in which the structure lists them.", "Wavevectors q are in the reciprocal axes of the conventional cell.", "The vibrations are calculated without spin–orbit coupling, which can shift them with such heavy atoms.", "The remaining notes are on the crystal's structure and ground state.", "With spin–orbit coupling a gap in r²SCAN is usually too narrow, so it needn't be nearer the real one than the gap without."], "caution": "Some of these results are doubtful; see the notes after them.", "structure": {"cell": {"a": 7.803, "c": 6.087}, "sites": [["Bi", "2b", "1/3", "2/3", 0], ["Bi", "6c", 0.1435, 0.3413, 0.4979], ["O", "6c", 0.0807, 0.4922, 0.8005], ["O", "6c", 0.116, 0.867, 0.1173]], "relaxed_in": "r²SCAN", "starting_structure": "a calculated one from the Materials Project"}, "values": {"conductivity_W_per_m_K": null}, "ground_state": {"method": "r²SCAN", "program": "dft", "energy_above_hull_meV_per_atom": 35, "magnetic_order": "none"}, "notes_on_the_results": {"notes": ["The conductivity isn't settled, since at 300 K the calculated widths of its phonons are on average 14.8% of their frequencies, and we trust this perturbation theory only up to 8%. The fitted force constants give no imaginary phonon.", "The solution itself came to 0.98 W/(m K), as a mean over directions. That and the figures below may be far off, and count as no values. In our tests, crystals that were too anharmonic mostly came out at 0.4 to 0.9 times their measured conductivities, but CuI at 4 times. The force constants were fitted to the forces in 70 randomly displaced supercells, with Born charges found by perturbation theory with r²SCAN.", "By direction, the solution came to 0.92 W/(m K) in the plane of a and b, and 1.09 along c.", "The heat capacity is 2.22 MJ/(m³ K). In displacements as large as classical thermal motion's, the cubic forces are 17% of the harmonic ones. The strongest bonds set that figure, which says little of a loosely held atom. Over all the modes, most of which carry little heat, the phonons' widths are on average 14.8% of their frequencies. Four-phonon collisions make 23% of the scattering of those that carry the heat.", "Half of the heat is carried by phonons below 25 cm⁻¹, and nine tenths below 334, in a spectrum that reaches 610. Half is carried by free paths of over 9.3 nm, in modes that hold 0.34% of the heat capacity. Half is carried by phonons that are faster than 1.7 km/s, and half by those that live longer than 4.7 ps. These medians follow whichever modes still carry the heat, so more scattering can raise them.", "By frequency, in steps of 50 cm⁻¹ from zero, the shares of the heat are 71, 9, 4, 3, 2, 1, 1, 1, 2 and 2%, with 4% above 500. By branch, counted from the lowest at each wavevector, the first 6 carry 25, 28, 13, 4, 1 and 1%, and the other 54 together 28%.", "These are the 8 modes with the largest shares of the heat on this mesh of 343 wavevectors, each with its number of equivalent wavevectors, its frequency, speed and lifetime, and their joint share: branch 1 at q = (1/7, 0, 0), ×6, 12 cm⁻¹, 1.7 km/s, 42 ps, 12.2%; branch 2 at q = (1/7, 0, 0), ×6, 13 cm⁻¹, 1.8 km/s, 34 ps, 10.1%; branch 1 at q = (1/7, 0, 1/7), ×12, 18 cm⁻¹, 1.6 km/s, 15 ps, 7.4%; branch 2 at q = (1/7, 0, 1/7), ×12, 22 cm⁻¹, 2.0 km/s, 8.8 ps, 6.7%; branch 3 at q = (1/7, 0, 0), ×6, 21 cm⁻¹, 2.8 km/s, 8.1 ps, 6.2%; branch 3 at q = (1/7, 0, 1/7), ×12, 29 cm⁻¹, 2.5 km/s, 2.9 ps, 3.4%; branch 2 at q = (1/7, 1/7, 0), ×6, 22 cm⁻¹, 1.8 km/s, 9.4 ps, 2.3%; branch 3 at q = (0, 0, 1/7), ×2, 25 cm⁻¹, 3.1 km/s, 4.9 ps, 2.0%. The modes nearest Γ also stand for the longer waves that the mesh misses, so their shares, and those of the lowest frequencies, depend on the mesh. The four-phonon rates are sampled at random, so the lifetime and share of a mode that is scattered mostly that way can be far off.", "It would be 17% higher without four-phonon scattering, the same with one isotope of each element, and the same by relaxation times. Tunnelling between modes gives 61% of it, or 0.59 W/(m K), which is left out of the shares of the heat above. Our own correction for the longest sound waves, which phono3py's mesh samples poorly, gives 8% of the conductivity. In grains of 100 nm, whose walls scatter every phonon, it is 0.91 W/(m K), or 93% as much. Of the heat in those grains, tunnelling aside, half is carried below 29 cm⁻¹ and nine tenths below 392, and the lowest three branches carry 60%. With the bulk crystal's tunnelling, the conductivity within such a grain is 0.84 W/(m K) along a, 0.84 along b and 1.05 along c. Tunnelling isn't calculated again for the mean values without four-phonon scattering, with one isotope of each element and in grains, but is held at 0.59 W/(m K).", "By the fitted force constants, the lowest optical mode at Γ is 29 cm⁻¹, with 91% of its kinetic energy on Bi (87% on Bi2); and the lowest mode of the waves that double the cell, at M, is 22 cm⁻¹, moving the atoms mostly perpendicular to c, with 91% of its kinetic energy on Bi (82% on Bi2). Under 40 cm⁻¹ the fit can be off by tens of cm⁻¹, and can hide a weak instability.", "At 300 K its phonons are strongly damped. Heat then also shifts their frequencies, which is left out, and can change the value by a third or more.", "A separate calculation of its harmonic spectrum, by frozen waves, found no imaginary mode at its own wavevectors.", "The remaining notes are on the crystal's structure and ground state.", "The crystal lies 35 meV per atom above another structure of this formula, a measured one (COD 1526458) in space group P2_1/c.", "Without spin–orbit coupling, a wide gap in r²SCAN of an oxide of Bi is typically within about 10% of the measured edge of absorption."]}, "run_times": {"this_property": ["Drawing of randomly displaced supercells: 2 s on 4 vCPUs (Intel Xeon).", "r²SCAN single point, 58 runs: from 10 s (100 atoms, 2 k-points) to 46 s (100 atoms, 2×2×2 k-mesh) on 16 vCPUs (AMD EPYC), summing to 18 min.", "r²SCAN single point, 16 runs: from 15 s (60 atoms, 2 k-points) to 31 s (60 atoms, 4 k-points) on 4 vCPUs (AMD EPYC), summing to 6.5 min.", "r²SCAN DFPT permittivity and Born charges with their ground state (20 atoms, 80 k-points, further k-points of its own for the field's response): 43 s on 16 vCPUs (AMD EPYC).", "phono3py and FourPhonon, phonon Boltzmann transport with three-phonon scattering and randomly sampled four-phonon processes, after a fit of force constants to given forces (20 atoms, 343 three-phonon q-points): 3.9 min on 16 vCPUs (AMD EPYC).", "Together these used 6.4 vCPU-hours."]}}